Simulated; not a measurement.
{"material": "amorphous Ta₆₅Al₁₉Si₁₆ oxide", "family": "optical oxide films and glasses", "design": {"base": "Ta", "second": "Si", "second_percent": 16, "third": "Al", "third_percent": 19, "fourth": null, "fourth_percent": 0}, "nominal_atomic_percent": {"Al": 5.88, "O": 69.04, "Si": 4.95, "Ta": 20.12}, "method": "One cell of this glass, which learned potentials quenched from the melt and DFT then relaxed. One cell's values scatter about the glass's. Springs kept the hot anions from pairing. So fast a quench leaves more disorder than a real glass has, and the composition may really crystallise or unmix. VASP then calculated the cells in r²SCAN+rVV10 at one k-point, without spin. A cell counts as relaxed if no force is over 0.15 eV/Å. A learned potential proposes how the ions follow a strain or a field, and directions in which it slides are pinned. That can leave one cell's modulus a fifth too high. The moduli are Voigt's averages, an upper bound. Neighbours are counted within 1.32 times the cation's usual distance to its three nearest anions, and their means are over the cations. The mean bond length averages each kind of bond's median. The formation energy is from the elements' crystals and molecules, whose runs had their own cutoff and k-meshes, with no correction. The electrons' responses are plain r²SCAN's. The spectrum is of independent electrons on a finer mesh, with the empty bands raised by HSE06's shift. Tauc's line is fitted where α is 30,000 to 200,000 per cm, and no gap is given where it ends well below the cells' lowest transitions. The index is at 633 nm, from ε∞ in a finite field, with that spectrum's dispersion.", "check_against_measurements": {"summary": "Against measurements on dense films and bulk glasses of oxides and oxynitrides, this method's mean error, and its root-mean-square error in a change, were: density 1% low and 5% (45 cases); Young's modulus 18% low and 21% (29 cases); index 1% high and 3% (34 cases); dielectric constant κ 3% low and 37% (76 cases); Tauc gap 13% low and 23% (31 cases, and 1 with no value). Over amorphous materials of all sorts, they were 1% high and 2% for 50 bond lengths, and 1% high and 13% for 53 coordination numbers. No formation energy or thermal conductivity was compared.", "properties": {"density": {"bar": "met", "least_change_taken_as_resolved": "12%"}, "Young's modulus": {"bar": "missed, with an error in a change of 21% (23% among films), against a bar of 11% and 64% for predicting no change", "least_change_taken_as_resolved": "26%"}, "refractive index": {"bar": "missed, with an error in a change of 4.1% among films, against a bar of 3.5% and 19% for predicting no change", "least_change_taken_as_resolved": "7%"}, "dielectric constant κ": {"bar": "missed, with an error in a change of 37% (45% among films), against a bar of 15% and 90% for predicting no change", "least_change_taken_as_resolved": "57%"}, "Tauc gap": {"bar": "missed, with an error in a change of 23%, against a bar of 9% and 39% for predicting no change", "least_change_taken_as_resolved": "26%"}, "mean bond length": {"bar": "missed, with an error in a change of 2.7% among films, against a bar of 2% and 22% for predicting no change", "least_change_taken_as_resolved": "4%"}, "mean coordination number": {"bar": "missed, with an error in a change of 13% (15% among films), against a bar of 10% and 69% for predicting no change", "least_change_taken_as_resolved": "17%"}}}, "atoms_in_the_cell": {"Al": 6, "O": 69, "Si": 5, "Ta": 20}, "density_g_per_cm3": 6.16, "youngs_modulus_gpa": 100.181, "mean_coordination": 5.097, "mean_bond_length_angstrom": 1.884, "formation_energy_ev_per_atom": -3.03, "static_dielectric_constant": 13.652, "refractive_index": 1.944, "tauc_gap_ev": 4.814, "bulk_modulus_gpa": 74.229, "shear_modulus_gpa": 39.284, "electronic_dielectric_constant": 3.649, "hse06_gap_between_levels_at_gamma_ev": 4.84, "failures": [], "structure_from_the_learned_potential": {"cubic_cell_side_angstrom": 11.097, "positions_angstrom": {"Al": [[6.81, 10.112, 9.42], [7.355, 5.167, 2.686], [9.664, 7.163, 8.89], [9.246, 9.188, 10.592], [2.057, 9.74, 10.389], [1.35, 5.591, 8.331]], "O": [[8.203, 7.076, 7.863], [1.739, 5.561, 6.596], [4.635, 6.579, 1.894], [10.229, 8.866, 9.119], [0.651, 8.299, 6.495], [9.679, 8.627, 1.163], [5.052, 1.506, 1.148], [7.11, 5.812, 4.288], [8.524, 10.817, 10.471], [1.527, 1.428, 1.973], [8.403, 1.854, 6.245], [1.693, 9.895, 8.72], [4.033, 5.597, 4.791], [7.157, 8.287, 5.634], [2.394, 2.035, 7.784], [3.393, 1.62, 3.748], [10.849, 6.267, 7.951], [3.811, 4.33, 7.338], [0.044, 9.253, 3.954], [5.847, 9.014, 8.338], [0.982, 10.659, 6.067], [8.393, 4.664, 6.394], [7.926, 1.264, 1.776], [2.587, 8.631, 3.288], [3.256, 3.325, 1.664], [8.257, 6.178, 1.627], [9.4, 7.007, 5.495], [5.828, 4.291, 2.181], [10.704, 3.832, 2.214], [5.69, 6.453, 7.113], [7.291, 5.629, 9.69], [2.739, 6.682, 8.573], [3.086, 0.091, 0.06], [6.24, 10.699, 5.595], [1.351, 1.86, 10.445], [10.074, 2.251, 4.323], [1.096, 4.168, 9.219], [10.127, 0.325, 2.445], [10.838, 6.395, 1.997], [1.639, 3.534, 3.7], [2.81, 8.287, 10.775], [10.053, 2.091, 0.488], [7.109, 2.894, 0.284], [4.427, 1.743, 9.58], [4.701, 1.561, 6.377], [5.112, 4.298, 10.711], [10.866, 0.752, 8.456], [7.873, 8.801, 2.809], [0.773, 10.49, 0.259], [5.252, 7.984, 3.892], [7.629, 8.548, 10.015], [1.086, 6.777, 4.352], [8.1, 3.501, 2.826], [8.378, 2.728, 9.358], [2.883, 5.693, 10.944], [5.69, 10.754, 10.561], [8.469, 10.504, 4.446], [3.29, 10.381, 5.136], [2.453, 5.69, 2.501], [6.043, 3.355, 8.127], [9.749, 6.746, 10.583], [9.413, 10.106, 6.881], [3.122, 7.779, 5.719], [10.798, 3.111, 7.219], [7.261, 0.156, 8.16], [5.389, 10.547, 3.272], [5.983, 1.917, 3.929], [4.951, 6.96, 9.92], [10.688, 4.798, 4.883]], "Si": [[2.449, 2.493, 2.81], [4.602, 0.759, 10.865], [9.589, 6.896, 1.087], [3.346, 6.978, 10.071], [1.548, 0.777, 0.507]], "Ta": [[4.631, 0.524, 4.67], [4.307, 2.574, 7.826], [3.645, 7.094, 3.475], [3.729, 6.091, 6.529], [0.695, 5.168, 3.152], [6.756, 3.912, 9.75], [6.457, 7.368, 8.84], [9.61, 9.792, 3.073], [7.587, 6.477, 5.948], [0.055, 6.544, 5.922], [1.779, 9.172, 5.036], [0.86, 2.385, 8.687], [4.074, 4.924, 1.097], [0.132, 10.157, 7.684], [9.597, 3.333, 5.876], [8.493, 1.583, 10.839], [7.952, 0.066, 6.451], [6.611, 9.294, 4.084], [6.365, 2.383, 2.215], [9.65, 2.313, 2.513]]}}, "structure_relaxed_by_dft": {"cubic_cell_side_angstrom": 11.065, "positions_angstrom": {"Al": [[6.822, 10.086, 9.424], [7.32, 5.152, 2.649], [9.623, 7.113, 8.858], [9.253, 9.158, 10.548], [2.05, 9.704, 10.369], [1.331, 5.564, 8.3]], "O": [[8.179, 7.054, 7.815], [1.728, 5.535, 6.568], [4.614, 6.563, 1.883], [10.227, 8.808, 9.082], [0.638, 8.287, 6.471], [9.667, 8.587, 1.142], [4.994, 1.484, 1.204], [7.082, 5.81, 4.242], [8.514, 10.759, 10.407], [1.523, 1.39, 2.005], [8.382, 1.835, 6.233], [1.713, 9.86, 8.693], [4.008, 5.566, 4.788], [7.128, 8.3, 5.642], [2.363, 2.061, 7.802], [3.421, 1.651, 3.746], [10.797, 6.232, 7.889], [3.784, 4.359, 7.423], [0.048, 9.223, 3.946], [5.832, 9.016, 8.344], [0.971, 10.658, 6.055], [8.363, 4.665, 6.352], [7.921, 1.241, 1.738], [2.572, 8.625, 3.278], [3.218, 3.309, 1.642], [8.224, 6.16, 1.592], [9.363, 7.017, 5.427], [5.809, 4.262, 2.149], [10.727, 3.805, 2.166], [5.677, 6.446, 7.082], [7.289, 5.655, 9.686], [2.693, 6.692, 8.54], [3.08, 0.064, 0.072], [6.208, 10.664, 5.594], [1.378, 1.869, 10.454], [10.042, 2.253, 4.293], [1.03, 4.18, 9.234], [10.116, 0.322, 2.419], [10.8, 6.381, 2.016], [1.634, 3.523, 3.72], [2.782, 8.246, 10.778], [10.028, 2.083, 0.447], [7.017, 2.799, 0.216], [4.425, 1.74, 9.594], [4.669, 1.575, 6.386], [5.094, 4.307, 10.644], [10.818, 0.741, 8.483], [7.848, 8.775, 2.781], [0.754, 10.453, 0.253], [5.217, 7.959, 3.89], [7.64, 8.498, 9.982], [1.142, 6.743, 4.351], [8.093, 3.5, 2.752], [8.403, 2.781, 9.321], [2.855, 5.653, 10.89], [5.714, 10.733, 10.578], [8.45, 10.475, 4.435], [3.296, 10.369, 5.13], [2.459, 5.669, 2.475], [6.044, 3.354, 8.077], [9.772, 6.68, 10.54], [9.382, 10.047, 6.886], [3.11, 7.779, 5.733], [10.776, 3.099, 7.186], [7.237, 0.182, 8.159], [5.389, 10.545, 3.25], [6.028, 1.925, 3.956], [4.921, 6.936, 9.878], [10.642, 4.803, 4.846]], "Si": [[2.438, 2.487, 2.812], [4.595, 0.744, 10.874], [9.572, 6.861, 1.068], [3.315, 6.953, 10.038], [1.545, 0.762, 0.526]], "Ta": [[4.639, 0.556, 4.679], [4.283, 2.578, 7.852], [3.603, 7.063, 3.478], [3.707, 6.08, 6.526], [0.701, 5.146, 3.145], [6.745, 3.926, 9.704], [6.434, 7.35, 8.808], [9.585, 9.756, 3.053], [7.567, 6.476, 5.905], [0.044, 6.528, 5.896], [1.788, 9.165, 5.027], [0.821, 2.393, 8.707], [4.057, 4.908, 1.09], [0.14, 10.123, 7.671], [9.562, 3.315, 5.852], [8.466, 1.567, 10.76], [7.925, 0.045, 6.443], [6.581, 9.268, 4.058], [6.356, 2.352, 2.211], [9.644, 2.301, 2.471]]}}, "run_times": ["melt and quench on the learned potential PET-MAD-S 1.6 (with VASP's single points, to correct its pressure), 6 runs (100 to 101 atoms): 4,908 to 7,292 s each on 4 vCPUs (AMD EPYC).", "r²SCAN+rVV10 relaxation in VASP, 6 runs (100 to 101 atoms): 441 to 2,310 s each on 16 vCPUs (AMD EPYC, Intel Xeon).", "r²SCAN response to a field in VASP, 4 runs (100 atoms): 1,139 to 2,702 s each on 16 vCPUs (AMD EPYC, Intel Xeon).", "r²SCAN+rVV10 force constants in VASP, 4 runs (100 atoms): 452 to 895 s each on 16 vCPUs (AMD EPYC).", "r²SCAN+rVV10 elastic constants in VASP, 6 runs (100 to 101 atoms): 1,150 to 1,983 s each on 16 vCPUs (AMD EPYC).", "HSE06 levels in VASP, 4 runs (100 atoms): 178 to 291 s each on 16 vCPUs (AMD EPYC, Intel Xeon).", "r²SCAN optical spectrum in VASP, 4 runs (100 atoms): 595 to 1,136 s each on 16 vCPUs (AMD EPYC, Intel Xeon)."]}